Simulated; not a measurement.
{"formula": "Ba3Fe2Ta6O21", "space_group": "C2/c", "property": "band gap", "method": {"name": "HSE06, without phonons or spin–orbit coupling, but for the values that name the coupling", "program": "dft", "known_error": "In our tests on 44 magnetic insulators of 3d metals, HSE06 missed the measured gap, mostly an edge of absorption, by 0.7 eV on average, and was usually too wide."}, "notes": ["Excitations within a partly filled d shell can absorb light far below this gap.", "That is with the moments along c, and is only an estimate, since a magnet's band edges may be other states in the two methods.", "Coordinates of k are in the reciprocal axes of the conventional cell.", "The remaining notes are on the crystal's structure and ground state.", "r²SCAN+U can choose the wrong magnetic order, or give one to a crystal that really has none."], "structure": {"cell": {"a": 15.875, "b": 9.107, "c": 11.958, "beta": 90.17}, "sites": [["Ba", "4e", 0, 0.1022, 0.25], ["Ba", "8f", 0.2083, 0.3035, 0.7502], ["Fe", "8f", 0.1236, 0.3776, 0.4075], ["Ta", "8f", 0.0019, 0.2549, 0.9072], ["Ta", "8f", 0.1224, 0.3794, 0.0965], ["Ta", "8f", 0.1697, 0.0099, 0.5009], ["O", "4e", 0, 0.701, 0.25], ["O", "8f", 0.0019, 0.2939, 0.0722], ["O", "8f", 0.0833, 0.1016, 0.6003], ["O", "8f", 0.0836, 0.1016, 0.9], ["O", "8f", 0.0991, 0.4005, 0.5766], ["O", "8f", 0.1016, 0.3964, 0.9251], ["O", "8f", 0.1032, 0.3915, 0.2489], ["O", "8f", 0.1575, 0.1754, 0.0955], ["O", "8f", 0.157, 0.1708, 0.3997], ["O", "8f", 0.2414, 0.4288, 0.1012], ["O", "8f", 0.244, 0.4275, 0.3989]], "relaxed_in": "r²SCAN+U (U = 2.5 eV on Fe)", "starting_structure": "a calculated one from the Materials Project"}, "values": {"band_gap_eV": 3.72, "gap_type": "indirect", "valence_top_at": "zone-boundary point k = (0.5, 0.5, −0.5)", "conduction_bottom_at": "Γ", "least_direct_gap_eV": 3.88, "least_direct_gap_at": "zone-boundary point k = (0.5, 0.5, 0)", "band_gap_with_spin_orbit_eV": 3.71, "sizes_of_the_largest_moments_within_atomic_spheres_μB": {"Fe": 3.98, "O": 0.11}}, "ground_state": {"method": "r²SCAN+U", "program": "dft", "energy_above_hull_meV_per_atom": 17, "band_gap_eV": 2.73, "band_gap_with_spin_orbit_eV": 2.72, "magnetic_order": "antiferromagnetic"}, "notes_on_the_results": {"notes": ["The gap with spin–orbit coupling is HSE06's, less the 0.01 eV that the coupling takes from the gap in r²SCAN+U on this structure."]}, "run_times": {"this_property": ["HSE06 single point with band energies (64 atoms, 9 k-points, bands at 3 k-points, spin-polarised): 2.4 min on 32 vCPUs (AMD EPYC)."]}}